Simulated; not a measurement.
{"formula": "LaRhAu", "space_group": "P2_1/c", "property": "optical response and colour of a metal", "method": {"name": "r²SCAN", "program": "dft", "known_error": "In our tests on 21 metals, its reflectance near 633 nm missed the measured one by 4 percentage points in the median, but by 19 to 28 in copper, TiN and AuAl₂, and in an earlier test by 38 in VN."}, "notes": ["The spectrum is that of independent particles, without local fields or spin–orbit coupling. The free electrons' damping isn't calculated, but taken as 0.1 eV. The transitions between bands are smeared by 0.1 eV, and their lifetimes, which would smooth peaks and dips, are left out.", "A reflectance is a flat surface's at normal incidence, and the colour is that of its mirror reflection in daylight. They and ε are means over polarisations. The film is free-standing and has that mean ε, and the sunlight is AM1.5G. The sphere is far smaller than the wavelength, and a value for a range is a mean over photon energy.", "r²SCAN puts the filled d bands of Au too high, so any transitions from them begin too low, in a true metal by some tenths of an eV. r²SCAN misplaces the f levels of La, so the transitions from or to them are unreliable.", "The lowest plasmon is taken as the first energy at which ε₁ rises through zero with an ε₂ under 2, or under 5 if that zero is sharp. The strongest peak of energy loss can lie far higher. Over 8 eV ε₁ often grazes zero, so the plasmon can be many eV wide, and another zero could have counted. Its energy hasn't been tested against measurement."], "values": {"unscreened_plasma_energy_of_free_electrons_eV": 2.44, "least_unscreened_plasma_energy_over_polarisations_eV": 2.04, "polarisation_of_plasmon_and_onset": "in the direction in which the crystal conducts best", "lowest_plasmon_eV": 11.71, "interband_onset_eV": null, "reflectance_percent": {"450 nm": 48, "550 nm": 51, "633 nm": 52, "650 nm": 52}, "permittivity_at_633_nm": {"ε1": 4.8, "ε2": 22}, "interband_ε2": {"0.5 eV": 47, "0.75 eV": 29, "1 eV": 28, "1.25 eV": 26, "1.5 eV": 24, "2 eV": 22, "3 eV": 14, "5 eV": 8.8}, "colour_CIELAB": {"L*": 77, "a*": 0, "b*": 3, "C*": 3}, "sunlight_absorbed_by_an_opaque_piece_percent": 47, "daylight_through_a_10_nm_film_percent": 22, "width_of_hyperbolic_range_eV": 0.0, "absorption_of_a_small_sphere_in_water_um2_per_um3": {"400 to 700 nm": 14, "700 to 1350 nm": 4.6}, "mean_interband_ε2_from_800_to_2500_nm": 29}, "structure": {"cell": {"a": 6.74, "b": 5.28, "c": 7.854, "beta": 109.46}, "sites": [["La", "4e", 0.1923, 0.0878, 0.3812], ["Rh", "4e", 0.1713, 0.6421, 0.5262], ["Au", "4e", 0.4337, 0.5779, 0.3076]], "relaxed_in": "r²SCAN", "starting_structure": "a calculated one from the Alexandria database"}, "ground_state": {"method": "r²SCAN", "program": "dft", "energy_above_hull_meV_per_atom": 63, "magnetic_order": "none"}, "notes_on_the_results": {"notes": ["The free electrons' plasma energy is 2.44 eV (2.7 along b, 2.5 along c and 2.0 perpendicular to the bc plane). The plasmon is given for light polarised in the direction in which the crystal conducts best. That polarisation's ε₁ first rises through zero at 0.54 eV, but with an ε₂ of 41 that is too damped to count as a plasmon. The lowest zero that is sharp, or has little loss, is the plasmon at 11.71 eV.", "For light polarised in the direction in which the crystal conducts best, the ε₂ of the transitions between bands is already over 1 at 0.3 eV, the lowest energy that is looked at, so no onset is given. A clear window, in which it stays under 1 just above the plasmon, is looked for only where the plasmon lies under 5 eV.", "At 633 nm, depending on the polarisation, the reflectance runs from 50 to 54%, a contrast of 3 points by the unrounded values.", "The absorption of a small sphere of it in water has no strong, clear peak between 0.5 and 5 eV, but rises to 58 μm² per μm³ by 5 eV. The sphere's plasmon needs ε₁ near −3.5 and a small ε₂.", "From 2.99 eV to 4.13 eV, ε₁ is negative for one polarisation and positive for another, and that is the widest of several such stretches. But to count as hyperbolic it has to be larger in size than ε₂ in both, and no such range is 0.05 eV wide. Within that stretch it comes nearest at 3.32 eV, where ε is −0.60 + 12i at 7° from a and 0.89 + 17i along b."]}, "run_times": {"this_property": ["r²SCAN single point with independent-particle optics (12 atoms, 240 k-points, 120-point k-mesh for the optics, 238 bands, k·p interpolation between the k-points): 54 s on 16 vCPUs (AMD EPYC)."]}}